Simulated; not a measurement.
{"formula": "Cr2B3", "space_group": "Cmcm", "property": "surface energy and work function", "of": {"face": "(1 1 0)", "termination": "Cr, with Cr at 0.39 Å and B at 0.76 Å beneath it as cut"}, "method": {"name": "r²SCAN on a slab", "program": "dft"}, "notes": ["The cut breaks 67.1 Cr–B (2.15 to 2.33 Å) and 29.8 Cr–Cr (2.67 to 3.02 Å) bonds per nm², for the two new faces together.", "The slab is bare and stoichiometric. A learned potential (PET-OMat) chose its cut and starting positions, from which r²SCAN relaxed it.", "The remaining notes are on the crystal's structure and ground state.", "r²SCAN puts the magnetic metals Cr, Fe and Co too low in energy beside many of their compounds, so one that has been made can seem unstable, most of all where that element is among its competing phases.", "r²SCAN can give a metal moments that are too large, or that the real one lacks, and can choose the wrong order."], "caution": "Some of these results are doubtful; see the notes after them.", "values": {"surface_energy_J_per_m2": null, "work_function_eV": null}, "structure": {"cell": {"a": 3.011, "b": 18.015, "c": 2.935}, "sites": [["Cr", "4c", 0, 0.0731, 0.25], ["Cr", "4c", 0, 0.7964, 0.25], ["B", "4c", 0, 0.3813, 0.25], ["B", "4c", 0, 0.4762, 0.25], ["B", "4c", 0, 0.6722, 0.25]], "relaxed_in": "r²SCAN", "starting_structure": "a measured one from the Crystallography Open Database", "slab": {"atoms": 80, "thickness_A": 11.9, "surface_cell": {"a": 5.87, "b": 9.13, "gamma": 89.7}}}, "ground_state": {"method": "r²SCAN", "program": "dft", "energy_above_hull_meV_per_atom": 12, "magnetic_order": "antiferromagnetic"}, "notes_on_the_results": {"notes": ["The slab, or the cell that it's set against, may not have kept the crystal's state of spins and orbitals. So its figures are unreliable, and none is given as a value.", "The remaining notes are on the crystal's structure and ground state.", "In its magnetic order, a distortion strains the crystal by up to 0.2% and shifts atoms by up to 0.01 Å, which is averaged out in the structure that is given."], "on_the_method": {"known_error": "None applies, since it gives no value."}}, "run_times": {"this_property": ["The learned potential PET-OMat, first guess at the structure, which DFT may not use (20 atoms): 14 s on 4 vCPUs (AMD EPYC).", "The learned potential PET-OMat, screening and relaxations of candidate slabs, 4 runs: from 38 s (at most 96 atoms, 1 face) to 2.5 min (at most 189 atoms, 7 faces) on 16 vCPUs, summing to 5.7 min.", "r²SCAN relaxation in a fixed cell, 2 runs (spin-polarised, cell with vacuum): 40 min (40 atoms, 84 k-points, 6 steps) and 85 min (120 atoms, 20 k-points, 8 steps) on 16 vCPUs (Intel Xeon).", "r²SCAN relaxation in a fixed cell (80 atoms, 28 k-points, spin-polarised, cell with vacuum, 6 steps): 1.7 h on 32 vCPUs (Intel Xeon).", "r²SCAN single point (120 atoms, 42 k-points, spin-polarised, cell with vacuum): 19 min on 32 vCPUs (AMD EPYC).", "r²SCAN single point, 5 runs (spin-polarised): from 2.9 min (20 atoms, 1,440 k-points) to 26 min (80 atoms, 60 k-points, cell with vacuum) on 16 vCPUs, summing to 44 min.", "r²SCAN relaxation in a fixed cell, with its SCF unconverged (80 atoms, 28 k-points, spin-polarised, cell with vacuum): 47 min on 16 vCPUs (Intel Xeon).", "Together these used 124 vCPU-hours.", "These runs were for 3 cuts of its faces together."]}}